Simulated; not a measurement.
{"formula": "Ba2PdZn6Ga", "space_group": "R-3m", "property": "plasma frequency and Fermi velocity", "method": {"name": "r²SCAN", "program": "The DFT code and BoltzTraP2 26.3.1", "known_error": "In our tests on 28 metals, its plasma frequencies missed the measured ones by 13% in the median and were mostly too high, most of all in the magnets Fe and FeSn, at 1.7 and 2.6 times the measured."}, "notes": ["BoltzTraP2 interpolated the bands from 781 irreducible k-points. The sums over the Fermi surface are at 300 K, without spin–orbit coupling. The plasma frequency is Drude's, unscreened. All electrons are taken to have one mean free path λ, which isn't calculated. Correlations that make electrons heavier are left out."], "values": {"plasma_frequency_eV": 2.9, "rms_fermi_velocity_1e5_m_per_s": 4.05, "resistivity_times_mean_free_path_1e-16_ohm_m2": 24.9}, "structure": {"cell": {"a": 6.627, "c": 17.614}, "sites": [["Ba", "6c", 0, 0, 0.2065], ["Pd", "3a", 0, 0, 0], ["Zn", "18h", 0.1317, 0.8683, 0.6203], ["Ga", "3b", 0, 0, 0.5]], "relaxed_in": "r²SCAN", "starting_structure": "a calculated one from the Alexandria database"}, "ground_state": {"method": "r²SCAN", "program": "dft", "energy_above_hull_meV_per_atom": 62, "magnetic_order": "none"}, "notes_on_the_results": {"notes": ["On their own k-mesh, these sums have 0.44 states per eV and atom at the Fermi level.", "The resistivity times λ is 25.1 × 10⁻¹⁶ Ω m² in the ab plane and 24.6 along c, with a harmonic mean of 24.9."]}, "run_times": {"this_property": ["r²SCAN single point with band energies (10 atoms, 6×6×6 k-mesh, bands at 44 k-points): 18 s on 4 vCPUs (AMD EPYC).", "r²SCAN single point with band energies, 6 runs (10 atoms, 6×6×6 k-mesh): from 11 s (bands at 111 k-points) to 24 s (bands at 781 k-points) on 16 vCPUs (AMD EPYC), summing to 1.9 min.", "BoltzTraP2, band interpolation and Boltzmann transport, 4 runs (10 atoms): from 4 s (4 bands, 44 irreducible k-points) to 9 s (5 bands, 781 irreducible k-points) on 4 vCPUs (AMD EPYC), summing to 23 s.", "Together these used 33 vCPU-minutes."]}}